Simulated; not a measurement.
{"formula": "Pd2ZrSe3", "space_group": "P2_1/m", "property": "relaxed structure and formation energy", "method": {"name": "r²SCAN+rVV10", "program": "dft", "known_error": "On layered crystals in our tests, it missed measured formation enthalpies by 0.08 eV per atom and volumes by 1.9% on average. Its competing phases and elements may have used any of our builds. Put on one zero, their energies agreed within 0.13 meV per atom in nine of ten, but about one magnetic run in fifty ended in another state."}, "notes": ["A learned potential took the relaxation's first steps, and DFT finished it. No distortion of lower symmetry was looked for, except any that an order of spins or orbitals brings, so the crystal may be unstable against one.", "The hull is built from a list of measured and predicted phases of these elements, in the same method. Most of those were relaxed by a learned potential and then loosely by DFT, which in a few left the potential's cell as it was.", "In our tests the cohesive energies of 22 transition metals missed by 0.4 eV per atom on average, and a compound carries its elements' errors in proportion.", "The states at the Fermi level are averaged over about 0.1 eV.", "A label such as Pd1 counts that element's sites, in the structure's order.", "The formation energy is relative to fcc Pd (ferromagnetic in r²SCAN+rVV10, unlike the real metal; the moments lower that metal by about 10 meV per Pd atom), ω-Zr (lower in r²SCAN+rVV10 than its usual form) and trigonal Se.", "Our list of phases has no other structure of this formula, so none was compared."], "structure": {"cell": {"a": 6.89, "b": 3.859, "c": 9.899, "beta": 96}, "sites": [["Pd", "2e", 0.0796, 0.25, 0.4179], ["Pd", "2e", 0.5856, 0.25, 0.085], ["Zr", "2e", 0.2124, 0.25, 0.7073], ["Se", "2e", 0.5754, 0.25, 0.8203], ["Se", "2e", 0.7094, 0.25, 0.4867], ["Se", "2e", 0.9616, 0.25, 0.1621]], "relaxed_in": "r²SCAN+rVV10", "before_relaxation": {"source": "a calculated one from the Alexandria database", "space_group": "P2_1/m", "cell": {"a": 7.077, "b": 3.827, "c": 10.664, "beta": 101.13}, "sites": [["Pd", "2e", 0.082, 0.25, 0.4286], ["Pd", "2e", 0.5877, 0.25, 0.0868], ["Zr", "2e", 0.2191, 0.25, 0.7047], ["Se", "2e", 0.5779, 0.25, 0.8309], ["Se", "2e", 0.7002, 0.25, 0.4737], ["Se", "2e", 0.9605, 0.25, 0.183]]}}, "values": {"formation_energy_eV_per_atom": -0.779, "energy_above_hull_meV_per_atom": 149, "cohesive_energy_eV_per_atom": 4.61, "band_gap_eV": 0.0, "states_at_fermi_level_per_eV_per_atom": 0.63, "unenhanced_sommerfeld_coefficient_mJ_per_K2_per_mol_of_atoms": 1.49, "density_g_per_cm3": 6.86, "volume_Å3_per_atom": 21.81, "magnetic_order": "none", "dimensions_of_bonding": 2, "is_polar": false, "nearest_neighbours_Å": {"Pd–Se": 2.46, "Zr–Se": 2.63}, "neighbours": {"Pd1": "4 Se (2 at 2.54, 1 at 2.58 and 1 at 2.71 Å), 2 Pd at 2.82 Å and 3 Zr (1 at 2.91 and 2 at 2.96 Å) [PdSe₄ tetrahedron, angles 92 to 118°]", "Pd2": "4 Se (2 at 2.46, 1 at 2.61 and 1 at 2.62 Å), 2 Pd at 2.74 Å and 2 Zr at 3.05 Å [PdSe₄ tetrahedron, angles 102 to 115°]", "Zr": "5 Se (1 at 2.63, 2 at 2.68 and 2 at 2.81 Å) and 5 Pd (1 at 2.91, 2 at 2.96 and 2 at 3.05 Å)", "Se1": "3 Pd (2 at 2.46 and 1 at 2.61 Å) and 1 Zr at 2.63 Å", "Se2": "3 Pd (2 at 2.54 and 1 at 2.71 Å) and 2 Zr at 2.81 Å", "Se3": "2 Pd at 2.58 and 2.62 Å and 2 Zr at 2.68 Å"}, "shortest_distances_of_other_pairs_Å": {"Zr–Zr": 3.86}, "lowest_mixture_of_other_formulas": [{"formula": "ZrSe2", "space_group": "P-3m1", "share_of_atoms": 0.458, "formation_energy_eV_per_atom": -1.57, "structure_is_from": "the Materials Project"}, {"formula": "Pd17Se15", "space_group": "Pm-3m", "share_of_atoms": 0.416, "formation_energy_eV_per_atom": -0.371, "structure_is_from": "the Materials Project"}, {"formula": "ZrPd8", "space_group": "I4/mmm", "share_of_atoms": 0.127, "formation_energy_eV_per_atom": -0.441, "structure_is_by_analogy": true}], "energy_above_that_mixture_meV_per_atom": 149}, "notes_on_the_results": {"notes": ["Through its 4 Se, Pd1 shares edges with 2 Pd and 3 Zr, and corners with 3 Pd (Pd–Se–Pd 99 to 119°) and 2 Zr. Through its 4 Se, Pd2 shares edges with 2 Pd and 2 Zr, and corners with 3 Pd (Pd–Se–Pd 103 to 119°) and 1 Zr. Through its 5 Se, Zr shares edges with 5 Pd and 2 Zr, and corners with 3 Pd.", "The strongest bonds, judged by their lengths, form layers, and the shortest contact between those is Se–Se at 3.50 Å.", "No lower state came from starting with parallel or opposed spins."]}, "run_times": {"relaxation_and_ground_state": ["The learned potential PET-MAD, first guess at the structure, which DFT may not use (12 atoms): 12 s on 4 vCPUs (AMD EPYC).", "r²SCAN+rVV10 single point, 2 runs (12 atoms): 22 s (120 k-points, light settings) and 38 s (36 k-points, spin-polarised) on 4 vCPUs (Intel Xeon).", "r²SCAN+rVV10 single point, 8 runs (12 atoms, 120 k-points, spin-polarised, light settings): 7 to 23 s each on 16 vCPUs, summing to 2.1 min.", "r²SCAN+rVV10 relaxation, 3 runs (12 atoms): from 17 s (150 k-points, 8 steps) to 32 s (140 k-points, 11 steps) on 16 vCPUs, summing to 68 s.", "r²SCAN+rVV10 single point with band energies (12 atoms, 168 k-points, bands at 252 k-points): 23 s on 16 vCPUs (Intel Xeon).", "Together these used 63 vCPU-minutes."]}}